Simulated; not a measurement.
{"formula": "Ba2LaTeO6", "space_group": "I4/m", "property": "optical response and colour of a metal", "method": {"name": "r²SCAN", "program": "dft", "known_error": "In our tests on 21 metals, its reflectance near 633 nm missed the measured one by 4 percentage points in the median, but by 19 to 28 in copper, TiN and AuAl₂, and in an earlier test by 38 in VN."}, "notes": ["The spectrum is that of independent particles, without local fields or spin–orbit coupling. The free electrons' damping isn't calculated, but taken as 0.1 eV. The transitions between bands are smeared by 0.1 eV, and their lifetimes, which would smooth peaks and dips, are left out.", "A reflectance is a flat surface's at normal incidence, and the colour is that of its mirror reflection in daylight. They and ε are means over polarisations. The film is free-standing and has that mean ε, and the sunlight is AM1.5G. The sphere is far smaller than the wavelength, and a value for a range is a mean over photon energy.", "These are the figures of the magnetic order that is given, and can change much with that order. The plasma energy and colour can be far off if the moments are false. r²SCAN misplaces the f levels of La, so the transitions from or to them are unreliable.", "The lowest plasmon is taken as the first energy at which ε₁ rises through zero with an ε₂ under 2, or under 5 if that zero is sharp. The strongest peak of energy loss can lie far higher.", "The remaining notes are on the crystal's structure and ground state.", "Without a U, r²SCAN can turn an insulating oxide or halide with moments into a metal.", "r²SCAN can give a metal moments that are too large, or that the real one lacks, and can choose the wrong order."], "caution": "The crystal's structure or ground state is in some doubt; see the notes after the results.", "structure": {"cell": {"a": 6.147, "c": 8.845}, "sites": [["Ba", "4d", 0, 0.5, 0.25], ["La", "2a", 0, 0, 0], ["Te", "2b", 0, 0, 0.5], ["O", "4e", 0, 0, 0.266], ["O", "8h", 0.2156, 0.3206, 0]], "relaxed_in": "r²SCAN", "starting_structure": "a calculated one from the Open Quantum Materials Database"}, "values": {"unscreened_plasma_energy_of_free_electrons_eV": 1.92, "least_unscreened_plasma_energy_over_polarisations_eV": 1.86, "polarisation_of_plasmon_and_onset": "none, as they are those of the mean ε", "lowest_plasmon_eV": 0.88, "interband_onset_eV": 3.05, "width_of_clear_window_above_plasmon_eV": 2.17, "reflectance_percent": {"450 nm": 16, "550 nm": 13, "633 nm": 11, "650 nm": 11}, "permittivity_at_633_nm": {"ε1": 4.0, "ε2": 0.05}, "interband_ε2": {"0.5 eV": 0.0, "0.75 eV": 0.0, "1 eV": 0.0, "1.25 eV": 0.0, "1.5 eV": 0.0, "2 eV": 0.0, "3 eV": 0.96, "5 eV": 0.53}, "colour_CIELAB": {"L*": 43, "a*": 0, "b*": -8, "C*": 8}, "sunlight_absorbed_by_an_opaque_piece_percent": 84, "daylight_through_a_10_nm_film_percent": 96, "width_of_hyperbolic_range_eV": 0.0, "absorption_of_a_small_sphere_in_water_um2_per_um3": {"400 to 700 nm": 1.1, "700 to 1350 nm": 0.83}, "mean_interband_ε2_from_800_to_2500_nm": 0.0}, "ground_state": {"method": "r²SCAN", "program": "dft", "energy_above_hull_meV_per_atom": 139, "magnetic_order": "ferromagnetic", "kind_of_order_is_decided_in_this_method": false}, "notes_on_the_results": {"notes": ["The free electrons' plasma energy is 1.92 eV (1.9 across c and 2.0 along c). With the transitions between bands, the lowest plasmon lies at 0.88 eV, where the mean ε₁ rises through zero and ε₂, with the free electrons' part, is 0.53. By axis, the lowest plasmons are: 0.86 eV across c and 0.93 eV along c.", "Up to 8 eV, the mean ε₂ of the transitions between bands has local peaks of 2.6 at 3.9 eV and 8.2 at 7.0 eV. It first reaches 1 at 3.05 eV. It stays under 1 from the plasmon up to 3.05 eV, which is a clear window of 2.17 eV.", "Between 0.5 and 5 eV, a small sphere of it in water absorbs with its most prominent peak at 0.66 eV, where its cross-section for each volume is 48 μm² per μm³ and ε is −3.2 + 1.2i for the polarisation that absorbs most. The sphere's plasmon needs ε₁ near −3.5 and a small ε₂.", "From 7.89 eV to 8 eV, the highest that is looked at, ε₁ is negative for one polarisation and positive for another, and that is the widest of several such stretches. But to count as hyperbolic it has to be larger in size than ε₂ in both, and no such range is 0.05 eV wide. Within that stretch it comes nearest at 7.99 eV, where ε is 0.77 + 5.6i across c and −0.28 + 5.8i along c.", "The remaining notes are on the crystal's structure and ground state.", "The magnetic order is undecided, since no order with opposed spins was tried.", "By the formula's charges, its Te has a partly filled s shell, so in the real crystal those ions may split into two valences, and have no moments. In our tests the lowest forms of BaBiO₃, SrBiO₃ and BiO₂ had two Bi sites and no moments."]}, "run_times": {"this_property": ["r²SCAN single point with independent-particle optics (10 atoms, 8×8×8 k-mesh, 114 bands, k·p interpolation between the k-points, spin-polarised): 72 s on 16 vCPUs (Intel Xeon)."]}}